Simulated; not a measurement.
{"formula": "K3OI", "space_group": "Pm-3m", "property": "point defect", "of": {"defect": "Cl on O's site"}, "method": {"name": "r²SCAN+rVV10 supercell at one k-point, searched from several starting structures in PBEsol, relaxed in VASP, given its energies by single points in our DFT code, corrected for its size, and set against HSE06's band edges", "program": "VASP 6.6.1 for the supercells' structures, with our DFT code for their energies, our DFT code for the band edges and the permittivity, and pydefect 0.10.1 for the correction", "known_error": "Twenty donors' levels were 0.15 eV from measured ones on average, but the seven deeper than 0.1 eV were 0.4 off and the worst 1.4; formation energies were 0.5 eV off for Schottky and Frenkel pairs, nearly all in halides, and a like calculation of neutral oxygen vacancies was 0.8 eV off. All those tests but the oxygen vacancies' had VASP's energies for the supercells, and not our DFT code's. The cells weren't relaxed again in our DFT code, which would usually change the energies only slightly."}, "notes": ["Charges from +1 to −1 were calculated, in a supercell of 50 atoms whose images lie 11.7 Å apart. There, at one mean-value k-point, away from Γ, VASP relaxed ten defect structures with PBEsol, and then, with r²SCAN+rVV10, the best at each charge that the defect held. A relaxation stops, often at its first step in the second functional, once it is predicted to gain under 4 meV more in the first or 8 meV in the second, and that gain is counted. One that runs out of steps may have up to 50 meV left. The size correction (after Kumagai and Oba) uses a static permittivity of 7.8.", "Only the nearest neighbours are listed, so longer bonds may be left out.", "The remaining notes are on the crystal's structure and ground state.", "The gap in r²SCAN+rVV10 is typically 20 to 30% too narrow, by our tests."], "caution": "Some of these results are doubtful; see the notes after them.", "values": {"host_band_gap_eV": 2.37, "stable_charges": [1, 0], "further_charges_may_be_stable": true, "transition_levels": [{"charges": "+1/0", "above_valence_band_eV": 2.3, "below_conduction_band_eV": 0.08, "kind": "shallow donor"}], "formation_energy_with_fermi_level_at_valence_band_top_eV": {"+1": -1.12, "0": 1.18}, "formation_energy_with_fermi_level_in_mid_gap_eV": 0.06, "growth_for_these_energies": {"favours_the_defect": "most", "chemical_potentials_from_elements_at_0_K_eV": {"Cl": -4.58, "O": -3.72}, "in_equilibrium_with": ["elemental K", "solid K₁₀O₃I₄ from Alexandria", "solid KCl from the Materials Project"]}}, "structure": {"cell": {"a": 5.25}, "sites": [["K", "3c", 0, 0.5, 0.5], ["O", "1b", 0.5, 0.5, 0.5], ["I", "1a", 0, 0, 0]], "relaxed_in": "r²SCAN+rVV10", "starting_structure": "a measured one from the Crystallography Open Database"}, "ground_state": {"method": "r²SCAN+rVV10", "program": "our DFT code", "energy_above_hull_meV_per_atom": 0, "magnetic_order": "none"}, "notes_on_the_results": {"notes": ["Aligned by the mean electrostatic potential, HSE06's valence-band top lies 0.67 eV below r²SCAN+rVV10's, and its conduction-band bottom 0.18 eV above r²SCAN+rVV10's, whose gap is 1.51 eV with the supercell's settings. These values leave out spin–orbit coupling, which hardly changes the ground state's gap. Unless it is said below, a deep level stays put while those edges move, so its depth changes by that edge's shift.", "The formation energies and levels are from single points in our DFT code with r²SCAN+rVV10, at the same k-point, on the structures that VASP relaxed: the perfect cell's and the defect's at a charge of +1. The elements' energies are our DFT code's too, as the chemical potentials are. The structures, the spins, the orbitals that decide which states count and the band masses are VASP's. So are r²SCAN's own gap and band edges above.", "The level (+1/0) is shallow: no deeper state of its electron was found by a search that began in PBEsol, and a hydrogen-like model with a calculated band mass of 0.35 free-electron masses binds it by roughly 0.077 eV.", "At a charge of +1, it has 6 K at 2.91 Å, where O had 6 K at 2.62 Å.", "At a charge of −1 the extra electrons spread widely from each of the search's usual starting structures that settled in PBEsol, whose conduction band lies too low. So four distorted starting structures were relaxed again at a k-point where that band lies 0.61 eV higher. None gave a settled structure with those electrons localised in the gap. A DX centre isn't ruled out.", "Cl₂, I₂ and O₂ are taken as no richer than at 1000 K and 1 bar, and all else is at 0 K. With the Fermi level less than 1.12 eV above the valence-band top its energy is below zero, so it would form until it had pushed the Fermi level back.", "The remaining notes are on the crystal's structure and ground state.", "Learned potentials relaxed some other structures of this formula and put them higher, and DFT didn't calculate them, so one may still be lower."]}, "run_times": {"this_property": ["Our DFT code, r²SCAN single point, 2 runs (5 atoms): 5 s (54 k-points) and 5 s (256 k-points) on 4 vCPUs (AMD EPYC).", "Our DFT code, r²SCAN single point with band energies, 2 runs (5 atoms, 54 k-points): 5 s (bands at 2 k-points) and 7 s (bands at 36 k-points) on 4 vCPUs (AMD EPYC).", "Our DFT code, HSE06 single point (5 atoms, 54 k-points): 9 s on 16 vCPUs (AMD EPYC).", "Our DFT code, r²SCAN single point with band energies (5 atoms, 128 k-points, bands at 4 k-points): 6 s on 4 vCPUs (AMD EPYC).", "Our DFT code, r²SCAN DFPT Γ-point phonons, permittivity and Born charges with their ground state (5 atoms, 5×5×5 k-mesh, further k-points of its own for the field's response): 32 s on 4 vCPUs (AMD EPYC).", "pydefect, finite-size charge corrections, 9 runs: 2 to 3 s each on 4 vCPUs (AMD EPYC), summing to 19 s.", "Our DFT code, r²SCAN+rVV10 single point, 2 runs (50 atoms, 1 k-point): 8 s and 29 s (charged cell) on 4 vCPUs (Intel Xeon).", "Our DFT code, r²SCAN+rVV10 single point with band energies (5 atoms, 128 k-points, bands at 4 k-points): 5 s on 4 vCPUs (Intel Xeon).", "Its runs, timed or not, include those on the perfect crystal, and any on an element, but not those behind its hull of competing phases."]}}